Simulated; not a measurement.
{"formula": "CaH2", "space_group": "Pnma", "property": "relaxed structure and ground state", "method": {"name": "vdW-DF-cx", "program": "VASP 6.6.1", "in_general": "The crystal is relaxed with density functional theory in VASP, a plane-wave PAW code, using vdW-DF-cx, a nonlocal van der Waals functional, with spin. DFT starts from a learned potential's guess (PET-MAD or PET-OMat) where that lies near the starting structure, and from the starting structure too where the guess goes far. A few collinear magnetic orders are tried wherever a moment survives, and the relaxation keeps the starting symmetry unless such an order lowers it. All this is at 0 K, for perfectly ordered crystals, without zero-point energy, spin–orbit coupling or a Hubbard U. VASP gives the energies, forces and stresses, and our own optimiser moves the atoms and the cell, with the stress corrected for the finite cutoff."}, "structure": {"cell": {"a": 5.833, "b": 3.539, "c": 6.719}, "sites": [["Ca", "4c", 0.2395, 0.25, 0.1108], ["H", "4c", 0.3546, 0.25, 0.4278], ["H", "4c", 0.474, 0.25, 0.8213]], "relaxed_in": "vdW-DF-cx", "starting_structure": "a measured one from the Crystallography Open Database", "before_relaxation": {"space_group": "Pnma", "cell": {"a": 5.97, "b": 3.602, "c": 6.834}, "sites": [["Ca", "4c", 0.2396, 0.25, 0.1099], ["H", "4c", 0.362, 0.25, 0.428], ["H", "4c", 0.471, 0.25, 0.828]]}}, "values": {"volume_Å3_per_atom": 11.56, "density_g_per_cm3": 2.02, "formation_energy_eV_per_atom": -0.646, "band_gap_eV": 3.01, "least_direct_gap_eV": 3.72, "magnetic_order": "none"}, "measured": ["Measured at 150 K: a = 5.970 Å, b = 3.602 Å and c = 6.834 Å (Lang et al., Journal of the American Chemical Society, 2010; COD 4103660). The relaxed volume is 5.6% smaller. In the measured cell, the relaxed fractional coordinates put every atom within 0.05 Å of its measured place."], "notes_on_the_results": {"notes": ["Relaxed CaH₂: space group Pnma, 12 atoms in the primitive cell, 11.56 Å³ per atom, 2.02 g/cm³", "Neighbours: Ca has 9 H at 2.22 to 2.58 Å. H1 has 4 Ca (2 at 2.22, 1 at 2.23 and 1 at 2.26 Å). H2 has 5 Ca (1 at 2.38, 2 at 2.48 and 2 at 2.58 Å). The shortest Ca–Ca distance is 3.47 Å.", "Formation energy: −0.646 eV per atom, from fcc Ca (space group Fm-3m) and H₂ molecules.", "Magnetism: no moments survive from a start with parallel spins.", "Band gap (vdW-DF-cx): 3.01 eV, indirect, from a point near k = (0.33, 0, 0) to a point near k = (0.43, 0.38, 0). The least direct gap is 3.72 eV, at a point near k = (0.18, 0, 0.31). Here k is in the reciprocal axes of the conventional cell."]}, "run_times": {"this_calculation": ["VASP, vdW-DF-cx single point, 2 runs (12 atoms): 38 s (144 k-points) and 52 s (45 k-points, spin-polarised, light settings) on 16 vCPUs (AMD EPYC).", "The learned potential PET-OMat, finite-difference Hessian to precondition DFT's relaxation (12 atoms): 12 s on 4 vCPUs (AMD EPYC).", "VASP, vdW-DF-cx relaxation (12 atoms, 45 k-points, 3 steps): 37 s on 16 vCPUs (AMD EPYC).", "VASP, vdW-DF-cx single point with band energies (12 atoms, 60 k-points, bands at 140 k-points): 76 s on 16 vCPUs (AMD EPYC).", "Together these used 55 vCPU-minutes."]}}